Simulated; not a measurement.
{"formula": "Ba2P2Se6", "space_group": "P2_1/c", "property": "large polarons", "method": {"name": "r²SCAN+rVV10, by Fröhlich's model and Feynman's solution of it, from the band masses, the Born charges and the vibrations at Γ, with the response to a field in r²SCAN", "program": "dft", "known_error": "In our tests on six simple semiconductors and halides, the electrons' coupling lay within 20% of the value that follows from measurements in five (listed by Devreese, arXiv:cond-mat/0004497) and was half of it in CuCl (whose measured phonon we took from memory), and holes, edges of d or f bands and compounds of Pb, Bi or Po weren't tested."}, "notes": ["Spin–orbit coupling is left out. Where an edge is made of the levels of Se, other than s levels, it can change that carrier's mass severalfold, and the other values change with the mass.", "Masses are in electron masses, at the polar phonons' energy from each band edge, and α is the Fröhlich coupling. The model leaves out short-range forces, which can trap a carrier whatever its α.", "Here k is in the reciprocal vectors of the cell that is given.", "The remaining notes are on the crystal's structure and ground state.", "The gap in r²SCAN+rVV10 is typically 20 to 30% too narrow, by our tests."], "caution": "The crystal's structure or ground state is in some doubt; see the notes after the results.", "structure": {"cell": {"a": 7.045, "b": 7.857, "c": 12.437, "beta": 123.68}, "sites": [["Ba", "4e", 0.2099, 0.0921, 0.2499], ["P", "4e", 0.1049, 0.6117, 0.0598], ["Se", "4e", 0.1455, 0.2022, 0.9633], ["Se", "4e", 0.2839, 0.7063, 0.9734], ["Se", "4e", 0.3257, 0.5175, 0.2571]], "relaxed_in": "r²SCAN+rVV10", "starting_structure": "a measured one from the Crystallography Open Database"}, "values": {"electron_frohlich_coupling": 1.95, "electron_polaron_binding_meV": 33, "electron_polaron_mass_m_e": 1.3, "hole_frohlich_coupling": null, "hole_polaron_binding_meV": null, "hole_polaron_mass_m_e": null, "mean_longitudinal_polar_phonon_meV": 17}, "ground_state": {"method": "r²SCAN+rVV10", "program": "dft", "energy_above_hull_meV_per_atom": 0, "magnetic_order": "none"}, "notes_on_the_results": {"notes": ["ε∞ is 5.68 and ε₀ is 9.38, and 1/ε∞ − 1/ε₀, as a mean over directions, is 0.0694. The longitudinal polar modes that screen most lie between 12 and 38 meV. One mean stands for them only roughly.", "Electrons, at a point near k = (0.15, 0.34, −0.54): the conductivity mass is 0.89, and α uses ⟨√m⟩² = 0.91. Summed over the polar modes, α is 1.95, and with a mean phonon of 17 meV the length √(ħ/2mω) is 15.8 Å. The polaron is bound by 33.5 meV, and its mass is 1.3. Another valley at the zone-boundary point k = (0.5, 0, 0), 0.08 eV further from the gap, is left out.", "Holes, at the zone-boundary point k = (0.5, 0, 0): the conductivity mass is 1.1, and α uses ⟨√m⟩² = 1.5. Summed over the polar modes, α is 2.49, and with a mean phonon of 17 meV the length √(ħ/2mω) is 12.5 Å. The polaron is bound by 42.7 meV, and its mass is 2.3. With the band's anisotropy, the coupling is taken to add to the polaron's mass as α = 3.38 would in a round band. By direction and band, the masses run from about 0.59 to 12 or more, so one mass stands for them only roughly. None of these numbers for the holes counts as a value, since in r²SCAN+rVV10 another valley at the zone-boundary point k = (0.5, 0.5, −0.5), or a flat stretch of the band, lies within 0.05 eV of their edge, and the model leaves that out.", "The remaining notes are on the crystal's structure and ground state.", "Learned potentials relaxed some other structures of this formula and put them higher, and DFT didn't calculate them, so one may still be lower."]}, "run_times": {"this_property": ["r²SCAN+rVV10 finite-difference Γ-point phonons with their ground state (20 atoms, 36 k-points): 7.5 min on 16 vCPUs (AMD EPYC).", "r²SCAN DFPT permittivity and Born charges with their ground state (20 atoms, 36 k-points, further k-points of its own for the field's response): 67 s on 16 vCPUs (AMD EPYC).", "r²SCAN+rVV10 single point with band energies, 7 runs (20 atoms, 24 k-points): from 9 s (bands at 5 k-points) to 69 s (bands at 392 k-points) on 16 vCPUs (AMD EPYC), summing to 2.5 min.", "Together these used 3.0 vCPU-hours."]}}